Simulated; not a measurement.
{"film": "NiAl", "face": "NiAl(110)", "precursor": "Ni(tmeda)Cl2", "co_reactants": ["Al(C2H5)3"], "abbreviations": {"tmeda": "tetramethylethylenediamine, C6H16N2"}, "about": "A calculated cycle of thermal atomic layer deposition (ALD), in growth on one face of the film itself, so it says nothing of nucleation on another material. Its values are calculated, and use a measurement only where they say so. The precursor and the process may never have been tried, and volatility wasn't calculated. * marks an adsorbed species, (g) a gas and (s) a solid. Formulas show which atoms are joined, and no multiple bonds.", "caveat": "In rev-vdW-DF2's tests of this slab with Cl, CO and an adatom, a finer k-mesh than the energies' moved an energy of adsorption by up to 0.02 eV (1.2%), a wider cell (where the site was the same) by 0.01 eV (1.1%), and more held layers by 0.04 eV (2.9%), where the percentages are of those energies' mean size.", "series": ["Thermal ALD on NiAl(110) with Al(C2H5)3, in which the metal's precursor changes", "Thermal ALD on NiAl(110) from Ni(tmeda)Cl2, in which the co-reactant changes", "Thermal ALD from Ni(tmeda)Cl2 and Al(C2H5)3, in which the film or its face changes"], "conditions": "Ni(tmeda)Cl2 at 10 Pa for 2 s, then Al(C2H5)3 at 100 Pa for 10 s, each followed by 5 s in vacuum. Single Al(C2H5)3 units are in equilibrium with larger molecules, which are taken to land as such units with no barrier.", "method": {"slab": "The slab was cut from the crystal at rev-vdW-DF2's lattice (a = 2.881 Å), and is 6.2 Å thick, with its lowest 50% of atoms held and Al and Ni outermost. In rev-vdW-DF2 it had the lowest surface energy of 8 endings of 5 low-index faces that aren't polar, each in its smallest cell, at chemical potentials midway between those of the film's equilibria with its two neighbouring solids.", "dft": "Plane-wave PAW DFT in our DFT code. Each adsorbed fragment and each step was calculated alone on a slab about 11 to 14 Å wide. Learned potentials proposed poses and paths, and rev-vdW-DF2 gave the structures and the adsorbates' harmonic vibrations. r²SCAN+rVV10, optB88-vdW and RPBE are single points on those. optB88-vdW is close kin to rev-vdW-DF2, so their agreement shows little. RPBE has no dispersion, and can leave a molecule unbound on those structures, which acts as a false barrier to its landing, so its kinetics means little for bulky precursors.", "network": "The steps were listed by rule: the loss of each ligand, the scissions of small fragments, chosen transfers of H and of ligands, and the ways to volatile products. A step outside that list may be faster. A metal complex or silane that any of our cycles doses is taken only in the pose in which it lands, even where a step makes it on the face. Some have a form that is lower by 0.2 to about 2 eV, so such a step can be far too slow. A larger ligand breaks down only by the one or two routes that a rough search with the learned potential PET-MAD found easiest, and takes H in one order. That choice matters: for one Ru precursor, adding other cycles' carbon fragments cut the growth 7 to 600 times, and the precursor's own deposition thousands of times. The co-reactant by itself runs on all this cycle's steps, which depend on the precursor's ligands, so its own deposit, and whether growth counts as self-limited, can differ greatly between cycles on one face.", "rates": "Harmonic transition-state theory, on the adsorbates' own modes less a saddle's lowest, with those under 50 cm⁻¹ raised to that, and ideal gases with their full entropy. There's no tunnelling, and equivalent paths count once. Diffusion and a molecule's landing in its adsorbed state are assumed to have no barrier. An atom joins or leaves a solid, with no barrier, as a bare adatom. On a flat face a lone one usually lies well above the solid, so the last ligand may leave more easily at a real step or island. A metal atom can also do so with one of the face's O, as at a kink, and in a further run with one halogen. Either can give etching, which may or may not be real. Where DFT's layers of a compound film's own elements, or of Al or Zn, gather into islands, atoms also pass straight between those and the solids, which can speed etching as well as growth, though a step's values are a lone adatom's. Other atoms first have to leave theirs.", "simulation": "Our own mean-field rate equations, with 15 sites a nm² and nothing fitted to measurements, ran from the clean face for up to 100 cycles. Residues can go on building up for thousands, so even a growth that isn't marked as still changing may later fall, or stop. By-products never return, one with a metal, Si or B but no C or H leaves no faster than its vapour pressure in that functional allows (where it isn't also a reactant, and the calculated solids and 100 Pa of O2 can make it up; RPBE's is often many powers of ten above the others', and can give false etching), and the face keeps its structure. In a cycle, residues stay on top and block the face, and a solid that their chemical potentials favour is only noted. The precursor was also run by itself, on the steps that all its cycles on this face share, and once more with its metal's carbides, nitrides, oxides and phosphides free to grow and one atomic layer of the film within reach. Any carbon of its own can also become graphite, with no barrier, in a third such run, and in no other. In those three its own O, and its N except on a nitride, are crowded as its other fragments are. No other solid has a surface of its own, so the model can miss the growth of an oxide that ends a real window. The cycles ended sooner only where they repeated exactly, or were very slow to integrate. Any others are marked as still changing if their deposit varied by over 5% plus 0.005 atoms a nm² in the last 30, unless they swing. A swing's mean can depend on the time steps. The metal and each calculated compound of the film's two elements can grow, with no barrier to nucleation or to mixing, though a bare metal atom reaches a compound only through its pure solid, and one atomic layer of the earlier film can react in each cycle, or in the whole of a reactant's run by itself. Many windows rest on that depth. Bare foreign adatoms that are under 1e-20 a site name no solid, unless the face also holds islands of them, or bare carbon chains.", "crowding": "A fragment's binding weakens as in DFT's layers of it, or of one with the same two or more atoms other than H, and steeply beyond the densest, which a small cell can make too sharp for a large ligand. Any other, and NH3, is raised by the layer's spreading pressure times its van der Waals footprint, and if it's volatile by at most its binding. Any attraction in DFT's layers is left out, unless single atoms gather into islands. A gas with a calculated vapour pressure counts as volatile above 1e-4 Pa, a sharp switch that can itself start or stop the growth. Only this cycle's own layers lend their curves, so another cycle on this face may crowd the same fragment differently. A molecule that may lie on top of the layer takes almost no room, so one that evaporates slowly can pile up past a layer. A metal complex's saddle is raised as its reactants are, and any other by the mean of its two sides. There are no hydrogen bonds between unlike species, so NH3 and H2O are hindered too much. In 5678 of our rev-vdW-DF2 calculations of a fragment or a saddle in a layer of another, made after this rule was chosen, the mean rise was 0.52 eV, and 0.80 eV by this rule, whose mean error was 0.50 eV (77% of the rises' mean size). 40% of those layers were of O, CO, Cl or F, and 75% on pure metals. A full layer can jam, since a step's products need their whole size in it, which can give a false lack of growth. Growth can be very sensitive to those sizes: making one residue 7% smaller cut one cycle's a hundredfold, and giving fragments that differ only in H their own sizes, in place of one, moved some onsets by over 200 K, in several functionals alike. The model also assumes that H crowds only H, that bare metal atoms crowd only each other, that a co-reactant's own O, N, halogen, Si, B, Al or Zn species crowd only each other (but for O beside a halide or oxide precursor), and that all the rest crowd each other. In DFT's layers those groups do crowd each other. The assumption stands in for a real layer's defects and for reactions on top of it, so the groups' amounts can add up to more than a real face holds. One further run has a single group. Where a layer was calculated in two cells, and its lone fragment binds more strongly in the wider one than in the narrower, that gain is left out, as is any smaller repulsion."}, "checks_against_measurements": ["This model missed our pass mark against published processes (70% of each outcome right, and temperatures within 50 K, better than guessing their median and 75% in order). So did an earlier version, whose cases guided its changes. It ran at its own doses, on flat faces, and is fitted to no case, but wasn't built blind to any. Growth counted, self-limited or not, at any temperature that the paper tried, unless one foreign solid stayed favoured. The figures are rev-vdW-DF2's. Its new cases are too few for a pass. Of 6 processes that grew the metal, it grew it in 3, but all of those are just old cases with one more dose. In 6 that grew an oxide or a nitride, it grew no metal, but nothing else either. For 7 precursors, its temperatures of decomposition were a mean 219 K from the published ones (42% of the absolute temperature; +162 K with its sign), or 120 K (23%; +40 K) if their carbon can become graphite, against 85 K for guessing their median. Many of the published ones are only upper bounds, and one is disputed. On the old cases, which are no test of the changes, it grew the metal in 19 of the 24 that did (RPBE in 4, and rev-vdW-DF2 in 2 if every adsorbate crowds every other), and wrongly in 3 of the 11 that didn't. It was off by 78 K (16%; +58 K) in 18 lowest reported temperatures of growth, against 47 K for guessing, and by 267 K (50%; +255 K) in 8 of decomposition, or 126 K (24%; +37 K) with graphite, against 86 K. Temperatures outside 50 to 650 °C count as those ends, and without graphite 9 of the 15 precursors didn't decompose below 650 °C. Most of the processes that grew the metal burn the ligands of Ru, Rh or Ir, and none confirms the model's growth from a chloride, or of a silicide or an aluminide.", "Against the tabulated enthalpies of 26 whole reactions of 12 precursors (halides, carbonyls and RuO₄), for each molecule of precursor, the mean absolute error was 1.57 eV (47% of the mean size) in rev-vdW-DF2, 1.59 (47%) in r²SCAN+rVV10, 1.94 (57%) in optB88-vdW and 1.76 (52%) in RPBE. Every one was too far uphill in every method, so the methods' spread doesn't show this error. VASP repeated three of them in all but RPBE, and was a further 0.05 to 0.36 eV uphill (2% to 13% of the error). In rev-vdW-DF2, 93 differences between them of over 0.3 eV (5.1 on average) were 15% off, and 95% had the right sign. So rev-vdW-DF2 missed our pass mark (0.5 eV and 15%). For 3 that burn two precursors' ligands, the mean absolute error was 5.53 eV (8.9% of the mean size) in rev-vdW-DF2, 4.46 (7.1%) in r²SCAN+rVV10, 5.67 (9.1%) in optB88-vdW and 4.88 (7.8%) in RPBE. So rev-vdW-DF2 missed our pass mark (the same).", "Against 15 barriers of small molecules on Ru, Rh, Ir and NiAl, derived from measurements (three are those of functionals that match molecular beams, one of them RPBE), the mean absolute error was 0.41 eV (46% of the mean size) in rev-vdW-DF2, 0.50 (55%) in r²SCAN+rVV10, 0.35 (39%) in optB88-vdW and 0.16 (18%) in RPBE. On average rev-vdW-DF2 put the 7 from the gas 0.56 eV (77%) too low, the 5 splittings on the surface 0.29 eV (31%) too low and the 3 recombinations 0.28 eV (22%) too high. In rev-vdW-DF2, 29 differences between them of over 0.2 eV (0.87 on average) were 58% off, and 86% had the right sign. So rev-vdW-DF2 missed our pass mark (0.2 eV and 25%, with differences under 50% off and 85% right in sign). RPBE met it. Trends between faces are barely tested. No measured case had a halogen, a precursor or a large ligand, or was on Mo or a silicide.", "Against 9 binding energies of H, O and small molecules on Ru, Rh and Ir, derived from measurements, the mean absolute error was 0.33 eV (29% of the mean size) in rev-vdW-DF2, 0.49 (43%) in r²SCAN+rVV10, 0.33 (29%) in optB88-vdW and 0.29 (25%) in RPBE. In rev-vdW-DF2, all of them were too strong. RPBE's error is mostly that of NH₃ and two alkanes, which it binds too weakly or not at all. In rev-vdW-DF2, 7 differences between them of over 0.2 eV (0.61 on average) were 25% off, and 100% had the right sign. So rev-vdW-DF2 missed our pass mark (0.2 eV and 25%, with differences under 50% off and 85% right in sign). Trends between faces are barely tested. No measured case had a halogen, a precursor or a large ligand, or was on Mo or a compound."], "this_network": {"fragments": 99, "steps": {"with a saddle": 137, "with no saddle on their lowest proposed path": 3, "with an estimated top": 5, "dropped, since a fragment of theirs falls apart by itself": 1, "left out for want of a value": 2}, "layers": 17, "left_out": ["Ni(tmeda)Cl* + Al(C2H5)3Cl* → Ni(tmeda)(C2H5)Cl* + Al(C2H5)2Cl*", "Ni(tmeda)Cl2* + H* → Ni(tmeda)Cl* + HCl*"]}, "how_steps_are_given": "Each functional's list is the reaction energy and the barrier (electronic, in eV), and log10 of the rate constant per second at 200, 300 and 400 °C. All are for the bare face, and count from reactants that lie apart, so crowding changes them. A rate is the constant times each reactant's coverage, and a landing's is for one site at its dose's pressure. The bonds and the prefactor are rev-vdW-DF2's, and the prefactor goes with the electronic barrier at 300 °C. The lists of fastest steps rank only scissions, chosen transfers and desorption, and not additions or most other reverse steps, which may be faster.", "cycle": {"simulation": "rev-vdW-DF2's at 50 °C", "outcome": "self-limited growth, off the film's composition, with solid C favoured", "its last cycle's balance for each Ni atom, to two figures, without traces but with side reactions, which an endless supply of gas can make huge": "0.99 Ni(tmeda)Cl2(g) + 0.11 [Al(C2H5)3]2(g) + 1.8 Al(C2H5)3(g) → Ni(s) + 2 Al(C2H5)2Cl(g) + 0.92 tmeda(g) + 0.91 C2H4(g) + 0.91 C2H6(g) + 0.28 C2H2(g) + 0.36 H2(g)", "route": "One closed route along that cycle's net flows, for one unit of Ni. Others run beside it, so its net reaction needn't be the balance.", "net": {"reaction": "Ni(tmeda)Cl2(g) + 2 Al(C2H5)3(g) → Ni(s) + 2 Al(C2H5)2Cl(g) + tmeda(g) + C2H4(g) + C2H6(g)", "electronic energy, and free energy at 200, 300 and 400 °C with each gas at 1 bar, in eV": {"rev-vdW-DF2": [-1.64, -3.24, -3.54, -3.84], "r²SCAN+rVV10": [-0.91, -2.5, -2.81, -3.1], "optB88-vdW": [-1.53, -3.13, -3.43, -3.73], "RPBE": [-2.07, -3.67, -3.97, -4.27]}, "agreement": "The functionals agree on the sign at 300 °C, where they differ by up to 1.16 eV, or 34% of its mean size.", "by_other_methods": {"about": "Enthalpy at 298 K, partly from measurement. The gases and the solid's free atoms are in each method, in Gaussians, with rev-vdW-DF2's vibrations. The atoms condense by their elements' measured enthalpies of sublimation (CRC Handbook, 2000), and a compound forms from its elements in rev-vdW-DF2. It has no spin–orbit coupling, whose lowering of a heavy atom would put deposition further downhill. No rate or simulation uses it. Against the tabulated enthalpies of 12 reductions of gaseous halides and oxides by H₂, the mean absolute error was 0.46 eV (20% of the mean size) in ωB97M-V, 0.55 (23%) in ωB97M(2) and 0.35 (15%) in CCSD(T). So ωB97M-V missed our pass mark (0.5 eV and 15%). On the 26 reactions by which the slabs' methods were checked, the mean absolute error was 0.72 eV (21% of the mean size) in ωB97M-V, 0.85 (25%) in ωB97M(2) and 0.32 (9.4%) in CCSD(T). On the 3 that burn ligands, the mean absolute error was 1.68 eV (2.7% of the mean size) in ωB97M-V, 1.68 (2.7%) in ωB97M(2) and 0.32 (2.1%) in CCSD(T) (on the 1 that gave a value). No scored case had Rh or Ir. The double hybrid ωB97M(2) can break down on Ni and Co complexes: it gives 4.0 eV for Ni(CO)4 → Ni + 4 CO, over twice CCSD(T)'s 1.9. No scored case had Co.", "enthalpy_at_25_°C_eV": {"CCSD(T)": -0.88, "ωB97M-V": -1.15, "ωB97M(2)": -0.85}}}, "doses": [{"dose": "Ni(tmeda)Cl2", "sum": "Ni(tmeda)Cl2(g) + 4 Al(C2H5)2* → Ni(s) + 2 Al(C2H5)3(g) + 2 Al(C2H5)Cl* + tmeda(g)", "steps": [{"step": "Ni(tmeda)Cl2(g) → Ni(tmeda)Cl2*", "rev-vdW-DF2": [-1.61, 0.0, 3.7, 3.7, 3.6], "r²SCAN+rVV10": [-1.44, 0.0, 3.7, 3.7, 3.6], "optB88-vdW": [-1.77, 0.0, 3.7, 3.7, 3.6], "RPBE": [-0.08, 0.0, 0.3, 0.3, 0.4]}, {"step": "Ni(tmeda)Cl2* → Ni(tmeda)Cl* + Cl*", "note": "In DFT further bonds parted beyond its top.", "rev-vdW-DF2": [-0.97, 10.5, 10.9, 11.2], "r²SCAN+rVV10": [-0.7, 0.26, 10.1, 10.6, 10.9], "optB88-vdW": [-0.89, 0.25, 10.2, 10.7, 11.0], "RPBE": [-0.56, 0.37, 8.9, 9.6, 10.1], "bonds_at_the_saddle": "Ni–Cl 2.87 Å", "log10_prefactor": 12.9}, {"step": "Ni(tmeda)Cl* → Ni(tmeda)* + Cl*", "note": "Its lowest proposed path had no saddle. Any further barrier is the height of a pose on that path over the lowest one.", "rev-vdW-DF2": [0.12, 0.16, 11.1, 11.4, 11.6], "r²SCAN+rVV10": [0.08, 0.16, 11.0, 11.3, 11.5], "optB88-vdW": [0.15, 0.17, 11.0, 11.3, 11.5], "RPBE": [0.0, 0.13, 11.4, 11.7, 11.8], "log10_prefactor": 12.8}, {"step": "Ni(tmeda)* → Ni* + tmeda*", "note": "Its top is the highest of several saddles.", "rev-vdW-DF2": [0.54, 0.96, 3.0, 4.7, 5.9], "r²SCAN+rVV10": [0.74, 1.11, 1.4, 3.4, 4.8], "optB88-vdW": [0.51, 0.92, 3.4, 5.1, 6.2], "RPBE": [0.83, 1.12, 1.3, 3.3, 4.7], "bonds_at_the_saddle": "Ni–N 2.78 Å", "log10_prefactor": 13.2}, {"step": "tmeda* → tmeda(g)", "rev-vdW-DF2": [1.45, 1.45, 4.5, 7.0, 8.7], "r²SCAN+rVV10": [1.57, 1.57, 3.3, 5.9, 7.8], "optB88-vdW": [1.57, 1.57, 3.2, 5.9, 7.7], "RPBE": [-0.15, 0.0, 13.0, 13.1, 13.1], "log10_prefactor": 19.7}, {"step": "Al(C2H5)2* + Cl* → Al(C2H5)2Cl*", "times": "2", "note": "Its lowest proposed path had no saddle. Any further barrier is the height of a pose on that path over the lowest one.", "rev-vdW-DF2": [-0.17, 0.0, 12.9, 13.0, 13.1], "r²SCAN+rVV10": [-0.05, 0.02, 12.7, 12.8, 12.9], "optB88-vdW": [-0.26, 0.0, 13.0, 13.1, 13.1], "RPBE": [-0.24, 0.1, 11.9, 12.2, 12.4], "log10_prefactor": 13.1}, {"step": "Al(C2H5)2Cl* → Al(C2H5)Cl* + C2H5*", "times": "2", "rev-vdW-DF2": [0.06, 0.25, 9.5, 9.9, 10.3], "r²SCAN+rVV10": [0.03, 0.24, 9.6, 10.0, 10.3], "optB88-vdW": [0.09, 0.26, 9.3, 9.8, 10.2], "RPBE": [0.05, 0.39, 8.0, 8.7, 9.2], "bonds_at_the_saddle": "Al–C 2.86 Å", "log10_prefactor": 12.1}, {"step": "Al(C2H5)2* + C2H5* → Al(C2H5)3*", "times": "2", "rev-vdW-DF2": [0.11, 8.4, 9.0, 9.4], "r²SCAN+rVV10": [0.06, 0.25, 9.2, 9.6, 10.0], "optB88-vdW": [0.11, 0.38, 7.8, 8.5, 9.0], "RPBE": [0.58, 5.7, 6.8, 7.5], "bonds_at_the_saddle": "Al–C 3.17 Å", "log10_prefactor": 11.8}, {"step": "Al(C2H5)3* → Al(C2H5)3(g)", "times": "2", "rev-vdW-DF2": [1.2, 1.2, 6.4, 8.5, 9.9], "r²SCAN+rVV10": [1.37, 1.37, 4.5, 6.9, 8.6], "optB88-vdW": [1.25, 1.25, 5.8, 8.0, 9.5], "RPBE": [-0.16, 0.0, 13.0, 13.1, 13.1], "log10_prefactor": 19.0}, {"step": "Ni* → Ni(s)", "reaction_energy_eV": {"rev-vdW-DF2": -0.96, "r²SCAN+rVV10": -1.2, "optB88-vdW": -0.92, "RPBE": -0.87}}]}, {"dose": "Al(C2H5)3", "sum": "4 Al(C2H5)3(g) + 2 Al(C2H5)Cl* → 2 Al(C2H5)2Cl(g) + 4 Al(C2H5)2* + C2H4(g) + C2H6(g)", "steps": [{"step": "Al(C2H5)3(g) → Al(C2H5)3*", "times": "4", "rev-vdW-DF2": [-1.2, 0.0, 4.9, 4.8, 4.8], "r²SCAN+rVV10": [-1.37, 0.0, 4.9, 4.8, 4.8], "optB88-vdW": [-1.25, 0.0, 4.9, 4.8, 4.8], "RPBE": [0.16, 0.16, -3.0, -2.5, -2.1]}, {"step": "Al(C2H5)3* → Al(C2H5)2* + C2H5*", "times": "4", "rev-vdW-DF2": [-0.11, 11.1, 11.5, 11.8], "r²SCAN+rVV10": [-0.06, 0.19, 11.3, 11.7, 11.9], "optB88-vdW": [-0.11, 0.27, 10.5, 11.0, 11.3], "RPBE": [0.26, 10.6, 11.1, 11.4], "bonds_at_the_saddle": "Al–C 3.17 Å", "log10_prefactor": 13.4}, {"step": "Al(C2H5)Cl* + C2H5* → Al(C2H5)2Cl*", "times": "2", "rev-vdW-DF2": [-0.06, 0.19, 9.9, 10.2, 10.5], "r²SCAN+rVV10": [-0.03, 9.7, 10.1, 10.3], "optB88-vdW": [-0.09, 0.17, 10.1, 10.4, 10.6], "RPBE": [-0.05, 0.34, 8.3, 9.0, 9.4], "bonds_at_the_saddle": "Al–C 2.86 Å", "log10_prefactor": 11.9}, {"step": "Al(C2H5)2Cl* → Al(C2H5)2Cl(g)", "times": "2", "rev-vdW-DF2": [1.34, 1.34, 3.6, 6.0, 7.6], "r²SCAN+rVV10": [1.47, 1.47, 2.3, 4.9, 6.6], "optB88-vdW": [1.41, 1.41, 2.8, 5.3, 7.0], "RPBE": [13.0, 13.1, 13.1], "log10_prefactor": 17.7}, {"step": "C2H5* → C2H4* + H*", "rev-vdW-DF2": [0.06, 0.78, 5.2, 6.5, 7.3], "r²SCAN+rVV10": [-0.15, 0.64, 6.7, 7.7, 8.4], "optB88-vdW": [0.94, 3.5, 5.0, 6.1], "RPBE": [0.27, 0.94, 3.5, 5.0, 6.1], "bonds_at_the_saddle": "C–H 1.50 Å", "log10_prefactor": 13.3}, {"step": "C2H5* + H* → C2H6*", "rev-vdW-DF2": [-0.67, 0.64, 6.1, 7.3, 8.2], "r²SCAN+rVV10": [-0.62, 0.62, 6.3, 7.5, 8.3], "optB88-vdW": [-0.7, 0.72, 5.2, 6.6, 7.5], "RPBE": [-0.99, 0.67, 5.8, 7.1, 8.0], "bonds_at_the_saddle": "C–H 1.65 Å", "log10_prefactor": 12.9}, {"step": "C2H4* → C2H4(g)", "rev-vdW-DF2": [0.49, 0.49, 11.4, 12.1, 12.6], "r²SCAN+rVV10": [0.65, 0.65, 9.7, 10.7, 11.4], "optB88-vdW": [0.44, 0.44, 12.0, 12.6, 13.0], "RPBE": [-0.11, 0.0, 13.0, 13.1, 13.1], "log10_prefactor": 16.5}, {"step": "C2H6* → C2H6(g)", "rev-vdW-DF2": [0.19, 0.19, 12.1, 12.3, 12.4], "r²SCAN+rVV10": [12.0, 12.2, 12.3], "optB88-vdW": [0.25, 0.25, 11.5, 11.8, 12.0], "RPBE": [-0.1, 0.0, 13.0, 13.1, 13.1], "log10_prefactor": 14.0}]}]}, "competing_reactions": {"fastest_steps_of_each_reactant_and_ligand": {"Ni(tmeda)Cl2*": [{"step": "Ni(tmeda)Cl2* + Al* → Ni(tmeda)Cl* + AlCl*", "rev-vdW-DF2": [-2.05, 0.13, 11.3, 11.5, 11.7], "r²SCAN+rVV10": [-1.9, 0.27, 9.8, 10.3, 10.7], "optB88-vdW": [-1.98, 0.1, 11.5, 11.7, 11.9], "RPBE": [-1.99, 0.02, 12.5, 12.5, 12.5], "bonds_at_the_saddle": "Ni–Cl 2.33 Å, Cl–Al 2.71 Å", "log10_prefactor": 12.7}, {"step": "Ni(tmeda)Cl2* → Ni(tmeda)Cl* + Cl*", "values": "as above"}, {"step": "Ni(tmeda)Cl2* + Al(C2H5)2* → Ni(tmeda)Cl* + Al(C2H5)2Cl*", "note": "In DFT further bonds parted beyond its top.", "rev-vdW-DF2": [-1.14, 9.8, 10.1, 10.4], "r²SCAN+rVV10": [-0.75, 0.28, 9.1, 9.6, 9.9], "optB88-vdW": [-1.14, 0.11, 10.8, 11.0, 11.2], "RPBE": [-0.8, 0.51, 6.6, 7.5, 8.2], "bonds_at_the_saddle": "Ni–Cl 2.56 Å, Cl–Al 2.66 Å", "log10_prefactor": 12.0}, {"step": "Ni(tmeda)Cl2* → Ni(tmeda)Cl2(g)", "rev-vdW-DF2": [1.61, 1.61, 0.1, 2.9, 4.9], "r²SCAN+rVV10": [1.44, 1.44, 1.9, 4.4, 6.2], "optB88-vdW": [1.77, 1.77, -1.5, 1.6, 3.8], "RPBE": [0.08, 0.08, 13.0, 13.1, 13.1], "log10_prefactor": 17.1}], "Al(C2H5)3*": [{"step": "Al(C2H5)3* → Al(C2H5)2* + C2H5*", "values": "as above"}, {"step": "Al(C2H5)3* → Al(C2H5)3(g)", "values": "as above"}, {"step": "Ni(tmeda)Cl2* + Al(C2H5)3* → Ni(tmeda)Cl* + Al(C2H5)3Cl*", "note": "Its top isn't a converged saddle, but is held where a learned potential's was. In DFT further bonds parted beyond its top.", "rev-vdW-DF2": [-0.8, 0.47, 7.0, 7.9, 8.5], "r²SCAN+rVV10": [-0.38, 0.6, 5.6, 6.7, 7.5], "optB88-vdW": [-0.85, 0.38, 8.0, 8.7, 9.2], "RPBE": [-0.69, 0.57, 5.9, 7.0, 7.7], "log10_prefactor": 12.0}], "tmeda*": [{"step": "tmeda* → tmeda(g)", "values": "as above"}, {"step": "tmeda* → CH3N(CH3)CH2CHN(CH3)CH3* + H*", "rev-vdW-DF2": [0.24, 1.18, 2.1, 4.1, 5.5], "r²SCAN+rVV10": [0.08, 1.14, 2.6, 4.5, 5.8], "optB88-vdW": [0.34, 1.29, 0.9, 3.1, 4.6], "RPBE": [0.49, 1.33, 0.5, 2.7, 4.3], "bonds_at_the_saddle": "C–H 1.50 Å", "log10_prefactor": 14.4}, {"step": "tmeda* → CH3N(CH2)CH2CH2N(CH3)CH3* + H*", "rev-vdW-DF2": [0.41, 1.27, 0.7, 2.9, 4.4], "r²SCAN+rVV10": [0.26, 1.21, 1.4, 3.4, 4.8], "optB88-vdW": [0.51, 1.39, -0.5, 1.8, 3.5], "RPBE": [0.63, 1.46, -1.2, 1.2, 3.0], "bonds_at_the_saddle": "C–H 1.54 Å", "log10_prefactor": 14.0}], "C2H5*": [{"step": "C2H5* → CH3CH* + H*", "rev-vdW-DF2": [0.35, 0.78, 5.6, 6.9, 7.7], "r²SCAN+rVV10": [0.12, 0.67, 6.9, 7.9, 8.6], "optB88-vdW": [0.5, 0.88, 4.5, 5.9, 6.9], "RPBE": [0.62, 1.0, 3.3, 5.0, 6.1], "bonds_at_the_saddle": "C–H 1.88 Å", "log10_prefactor": 13.7}, {"step": "C2H5* → C2H4* + H*", "values": "as above"}, {"step": "C2H5* → CH2* + CH3*", "rev-vdW-DF2": [0.75, 1.4, -1.8, 0.6, 2.4], "r²SCAN+rVV10": [0.45, 1.27, -0.5, 1.7, 3.3], "optB88-vdW": [0.91, 1.53, -3.2, -0.5, 1.4], "RPBE": [1.13, 1.62, -4.2, -1.3, 0.7], "bonds_at_the_saddle": "C–C 2.12 Å", "log10_prefactor": 12.9}]}, "the_precursor_alone": {"about": "One dose and purge of the precursor on the clean face at 400 °C, in rev-vdW-DF2's simulation.", "gases_given_off_less_taken_up_per_nm2": {"H2(g)": 13, "Ni(tmeda)Cl2(g)": -8.5, "HCl(g)": 7.1, "tmeda(g)": 5.5, "C2H2(g)": 4.2, "AlCl3(g)": 3.2, "HCN(g)": 0.035}, "left_on_each_nm2": {"NCHCHN*": 2.8, "C2*": 1.8, "Ni*": 1.6, "Cl*": 0.36, "N*": 0.31}, "one_of_its_routes": "Ni(tmeda)Cl2(g) → Ni* + 5/6 tmeda(g) + 1/6 NCHCHN* + 1/6 C2H2(g) + 2 HCl(g) + 1/6 C2*", "steps": [{"step": "Ni(tmeda)Cl2(g) → Ni(tmeda)Cl2*", "values": "as above"}, {"step": "Ni(tmeda)Cl2* → Ni(tmeda)Cl* + Cl*", "values": "as above"}, {"step": "Ni(tmeda)Cl* → Ni(tmeda)* + Cl*", "times": "1/6", "values": "as above"}, {"step": "Ni(tmeda)Cl* → NiCl* + tmeda*", "times": "5/6", "rev-vdW-DF2": [0.26, 0.62, 7.2, 8.3, 9.1], "r²SCAN+rVV10": [0.41, 0.79, 5.4, 6.8, 7.8], "optB88-vdW": [0.24, 0.56, 7.8, 8.8, 9.5], "RPBE": [0.53, 8.1, 9.1, 9.7], "bonds_at_the_saddle": "Ni–N 2.96 Å", "log10_prefactor": 13.7}, {"step": "Ni(tmeda)* → Ni(CH3N(CH2)CH2CH2N(CH3)CH3)* + H*", "times": "1/6", "rev-vdW-DF2": [0.43, 0.95, 4.7, 6.2, 7.2], "r²SCAN+rVV10": [0.37, 0.96, 4.6, 6.1, 7.1], "optB88-vdW": [0.46, 1.05, 3.6, 5.3, 6.5], "RPBE": [0.69, 1.02, 3.9, 5.5, 6.7], "bonds_at_the_saddle": "C–H 1.53 Å", "log10_prefactor": 14.5}, {"step": "Ni(CH3N(CH2)CH2CH2N(CH3)CH3)* → Ni* + CH3N(CH2)CH2CH2N(CH3)CH3*", "times": "1/6", "note": "Its top is the highest of several saddles.", "rev-vdW-DF2": [0.52, 0.85, 4.0, 5.5, 6.6], "r²SCAN+rVV10": [0.63, 0.94, 2.9, 4.6, 5.8], "optB88-vdW": [0.56, 0.89, 3.5, 5.1, 6.2], "RPBE": [0.77, 1.12, 1.1, 3.1, 4.5], "bonds_at_the_saddle": "Ni–N 2.62 Å", "log10_prefactor": 12.9}, {"step": "CH3N(CH2)CH2CH2N(CH3)CH3* → CH3N(CH)CH2CH2N(CH3)CH3* + H*", "times": "1/6", "rev-vdW-DF2": [0.18, 0.7, 7.1, 8.1, 8.8], "r²SCAN+rVV10": [0.08, 0.67, 7.3, 8.3, 9.0], "optB88-vdW": [0.74, 6.6, 7.7, 8.5], "RPBE": [0.36, 0.88, 5.1, 6.5, 7.5], "bonds_at_the_saddle": "C–H 1.77 Å", "log10_prefactor": 14.2}, {"step": "tmeda* → tmeda(g)", "times": "5/6", "values": "as above"}, {"step": "CH3N(CH)CH2CH2N(CH3)CH3* → CH3N(C)CH2CH2N(CH3)CH3* + H*", "times": "1/6", "rev-vdW-DF2": [-0.06, 0.76, 6.9, 8.2, 9.1], "r²SCAN+rVV10": [-0.17, 0.72, 7.3, 8.5, 9.4], "optB88-vdW": [0.05, 0.88, 5.7, 7.1, 8.2], "RPBE": [-0.25, 0.54, 9.2, 10.1, 10.7], "bonds_at_the_saddle": "C–H 1.47 Å", "log10_prefactor": 14.8}, {"step": "CH3N(C)CH2CH2N(CH3)CH3* → CH3N(C)CH2CH2N(CH2)CH3* + H*", "times": "1/6", "rev-vdW-DF2": [0.54, 1.41, -0.8, 1.5, 3.2], "r²SCAN+rVV10": [0.4, 1.36, -0.3, 2.0, 3.6], "optB88-vdW": [0.65, 1.54, -2.1, 0.5, 2.3], "RPBE": [0.76, 1.69, -3.7, -0.9, 1.2], "bonds_at_the_saddle": "C–H 1.52 Å", "log10_prefactor": 14.0}, {"step": "CH3N(C)CH2CH2N(CH2)CH3* → CH3N(C)CH2CH2N(CH)CH3* + H*", "times": "1/6", "rev-vdW-DF2": [0.16, 0.75, 6.0, 7.2, 8.0], "r²SCAN+rVV10": [0.03, 0.71, 6.3, 7.5, 8.2], "optB88-vdW": [0.79, 5.5, 6.8, 7.7], "RPBE": [0.31, 0.9, 4.3, 5.8, 6.8], "bonds_at_the_saddle": "C–H 1.75 Å", "log10_prefactor": 13.7}, {"step": "CH3N(C)CH2CH2N(CH)CH3* → CH3N(C)CH2CH2NCH3* + CH*", "times": "1/6", "rev-vdW-DF2": [-0.08, 0.72, 6.4, 7.6, 8.5], "r²SCAN+rVV10": [-0.14, 0.75, 6.1, 7.4, 8.3], "optB88-vdW": [-0.1, 0.72, 6.3, 7.6, 8.5], "RPBE": [-0.05, 0.63, 7.4, 8.4, 9.2], "bonds_at_the_saddle": "N–C 2.14 Å", "log10_prefactor": 13.9}, {"step": "CH3N(C)CH2CH2NCH3* → CH3N(C)CH2CH2NCH2* + H*", "times": "1/6", "rev-vdW-DF2": [0.03, 0.84, 5.0, 6.3, 7.3], "r²SCAN+rVV10": [-0.13, 0.76, 5.9, 7.1, 7.9], "optB88-vdW": [0.12, 0.95, 3.8, 5.4, 6.4], "RPBE": [0.17, 0.95, 3.8, 5.3, 6.4], "bonds_at_the_saddle": "C–H 1.57 Å", "log10_prefactor": 13.7}, {"step": "CH3N(C)CH2CH2NCH2* → CH3N(C)CH2CH2NCH* + H*", "times": "1/6", "rev-vdW-DF2": [-0.04, 0.53, 8.8, 9.6, 10.1], "r²SCAN+rVV10": [-0.16, 0.47, 9.3, 10.0, 10.5], "optB88-vdW": [0.04, 0.6, 8.0, 8.9, 9.5], "RPBE": [0.03, 0.63, 7.7, 8.7, 9.4], "bonds_at_the_saddle": "C–H 1.60 Å", "log10_prefactor": 14.2}, {"step": "CH3N(C)CH2CH2NCH* → CH3N(C)CH2CH2N* + CH*", "times": "1/6", "rev-vdW-DF2": [-0.28, 0.99, 3.1, 4.9, 6.1], "r²SCAN+rVV10": [-0.3, 1.0, 2.9, 4.7, 6.0], "optB88-vdW": [-0.37, 0.97, 3.2, 5.0, 6.2], "RPBE": [-0.26, 1.04, 2.5, 4.4, 5.7], "bonds_at_the_saddle": "N–C 1.88 Å", "log10_prefactor": 13.5}, {"step": "CH3N(C)CH2CH2N* → CH3NCH2CH2N* + C*", "times": "1/6", "rev-vdW-DF2": [0.14, 1.17, 0.7, 2.8, 4.3], "r²SCAN+rVV10": [0.02, 1.23, 0.0, 2.2, 3.8], "optB88-vdW": [0.05, 1.05, 1.9, 3.8, 5.1], "RPBE": [0.38, 1.3, -0.6, 1.7, 3.3], "bonds_at_the_saddle": "C–N 2.09 Å", "log10_prefactor": 13.1}, {"step": "CH3NCH2CH2N* → CH2NCH2CH2N* + H*", "times": "1/6", "rev-vdW-DF2": [0.28, 1.12, 3.0, 4.9, 6.2], "r²SCAN+rVV10": [0.18, 1.17, 2.5, 4.5, 5.8], "optB88-vdW": [1.17, 2.5, 4.4, 5.8], "RPBE": [0.44, 1.12, 3.0, 4.8, 6.2], "bonds_at_the_saddle": "C–H 1.79 Å", "log10_prefactor": 14.7}, {"step": "CH2NCH2CH2N* → CHNCH2CH2N* + H*", "times": "1/6", "rev-vdW-DF2": [-0.02, 0.82, 6.0, 7.3, 8.3], "r²SCAN+rVV10": [-0.14, 0.81, 6.1, 7.4, 8.3], "optB88-vdW": [0.05, 0.86, 5.6, 7.0, 8.0], "RPBE": [0.04, 0.82, 6.0, 7.3, 8.2], "bonds_at_the_saddle": "C–H 1.44 Å", "log10_prefactor": 14.5}, {"step": "CHNCH2CH2N* → NCH2CH2N* + CH*", "times": "1/6", "rev-vdW-DF2": [-0.17, 1.04, 2.9, 4.8, 6.1], "r²SCAN+rVV10": [1.04, 2.9, 4.8, 6.1], "optB88-vdW": [-0.2, 1.08, 2.5, 4.4, 5.8], "RPBE": [-0.17, 1.1, 2.3, 4.3, 5.6], "bonds_at_the_saddle": "C–N 1.88 Å", "log10_prefactor": 13.9}, {"step": "NCH2CH2N* → NCH2CHN* + H*", "times": "1/6", "rev-vdW-DF2": [0.36, 0.92, 4.9, 6.3, 7.3], "r²SCAN+rVV10": [0.26, 0.89, 5.2, 6.6, 7.6], "optB88-vdW": [0.43, 0.98, 4.2, 5.7, 6.9], "RPBE": [0.51, 1.06, 3.4, 5.1, 6.3], "bonds_at_the_saddle": "C–H 1.63 Å", "log10_prefactor": 14.4}, {"step": "NCH2CHN* → NCHCHN* + H*", "times": "1/6", "rev-vdW-DF2": [-0.08, 0.92, 4.7, 6.2, 7.3], "r²SCAN+rVV10": [-0.12, 0.88, 5.1, 6.6, 7.6], "optB88-vdW": [-0.06, 1.01, 3.8, 5.5, 6.6], "RPBE": [-0.1, 1.02, 3.7, 5.4, 6.5], "bonds_at_the_saddle": "C–H 1.54 Å", "log10_prefactor": 14.3}, {"step": "NiCl* → Ni* + Cl*", "times": "5/6", "rev-vdW-DF2": [0.4, 0.44, 8.0, 8.8, 9.4], "r²SCAN+rVV10": [0.41, 0.49, 7.5, 8.4, 9.0], "optB88-vdW": [0.42, 0.44, 8.0, 8.8, 9.4], "RPBE": [0.51, 0.51, 7.4, 8.3, 9.0], "bonds_at_the_saddle": "Ni–Cl 3.06 Å", "log10_prefactor": 12.7}, {"step": "2 CH* → C2H2*", "times": "1/6", "rev-vdW-DF2": [-0.52, 0.97, 2.6, 4.4, 5.7], "r²SCAN+rVV10": [-0.52, 1.05, 1.7, 3.7, 5.1], "optB88-vdW": [-0.5, 0.96, 2.7, 4.5, 5.8], "RPBE": [-0.55, 0.98, 2.5, 4.3, 5.6], "bonds_at_the_saddle": "C–C 2.20 Å", "log10_prefactor": 13.0}, {"step": "C2H2* → C2H2(g)", "times": "1/6", "rev-vdW-DF2": [2.15, 2.15, -5.3, -1.4, 1.3], "r²SCAN+rVV10": [2.46, 2.46, -8.5, -4.1, -1.0], "optB88-vdW": [2.06, 2.06, -4.3, -0.6, 2.0], "RPBE": [1.46, 1.46, 2.0, 4.6, 6.5], "log10_prefactor": 17.5}, {"step": "CH* + C* → CHC*", "times": "1/6", "rev-vdW-DF2": [-0.31, 1.16, 0.8, 2.9, 4.4], "r²SCAN+rVV10": [-0.29, 1.27, -0.4, 2.0, 3.7], "optB88-vdW": [-0.31, 1.13, 1.1, 3.2, 4.7], "RPBE": [-0.33, 1.18, 0.6, 2.8, 4.3], "bonds_at_the_saddle": "C–C 2.28 Å", "log10_prefactor": 13.1}, {"step": "CHC* → C2* + H*", "times": "1/6", "rev-vdW-DF2": [0.31, 1.29, 0.7, 2.9, 4.4], "r²SCAN+rVV10": [1.29, 0.6, 2.8, 4.4], "optB88-vdW": [0.3, 1.3, 0.5, 2.7, 4.3], "RPBE": [0.36, 1.33, 0.2, 2.5, 4.1], "bonds_at_the_saddle": "C–H 1.44 Å", "log10_prefactor": 14.2}, {"step": "Cl* + H* → HCl*", "times": "2", "rev-vdW-DF2": [1.12, 1.27, 1.0, 3.3, 4.9], "r²SCAN+rVV10": [1.4, 1.53, -1.8, 1.0, 3.0], "optB88-vdW": [1.07, 1.26, 1.1, 3.4, 5.0], "RPBE": [0.75, 1.06, 3.2, 5.1, 6.5], "bonds_at_the_saddle": "Cl–H 1.49 Å", "log10_prefactor": 14.4}, {"step": "HCl* → HCl(g)", "times": "2", "rev-vdW-DF2": [11.6, 11.9, 12.1], "r²SCAN+rVV10": [0.24, 0.24, 11.6, 11.9, 12.1], "optB88-vdW": [0.27, 0.27, 11.2, 11.6, 11.9], "RPBE": [0.0, 0.0, 13.0, 13.1, 13.1], "log10_prefactor": 14.0}]}, "by_thermodynamics": {"about": "Each reactant's most favourable overall reaction by itself or with the film, whatever its rate, among the calculated solids and this network's gases, by rev-vdW-DF2's free energy at 300 °C.", "Ni(tmeda)Cl2": {"reaction": "49/6 NiAl(s) + Ni(tmeda)Cl2(g) → 11/6 Ni5Al3(s) + 2/3 AlCl3(s) + 2 AlN(s) + 2 C(s) + 4 CH4(g)", "electronic energy, and free energy at 200, 300 and 400 °C with each gas at 1 bar, in eV": {"rev-vdW-DF2": [-8.1, -10.18, -10.52, -10.87], "r²SCAN+rVV10": [-7.66, -9.73, -10.08, -10.42], "optB88-vdW": [-8.83, -10.91, -11.26, -11.6], "RPBE": [-7.1, -9.17, -9.52, -9.86]}, "agreement": "The functionals agree on the sign at 300 °C, where they differ by up to 1.74 eV, or 17% of its mean size."}, "Al(C2H5)3": {"reaction": "2 NiAl(s) + Al(C2H5)3(g) → Ni2Al3(s) + 9/4 C(s) + 15/4 CH4(g)", "electronic energy, and free energy at 200, 300 and 400 °C with each gas at 1 bar, in eV": {"rev-vdW-DF2": [-2.68, -4.12, -4.39, -4.65], "r²SCAN+rVV10": [-2.75, -4.18, -4.45, -4.71], "optB88-vdW": [-2.64, -4.08, -4.34, -4.6], "RPBE": [-2.52, -3.95, -4.22, -4.48]}, "agreement": "The functionals agree on the sign at 300 °C, where they differ by up to 0.23 eV, or 5% of its mean size."}}, "decomposition_in_the_gas": {"method": "Single points in Gaussian bases in our DFT code, on PBE0-D3(BJ) structures, for the single steps that a search with the learned potential OrbMol-v2 found likeliest. Saddles have transition-state theory's rates, and bonds that break without one a ceiling, from rejoining at every collision. The rates are for 10 Pa of the vapour in 100 Pa of N2, and are forward ones alone, so less is lost where the products rejoin. Surfaces, chains and routes of several steps aren't counted, and can be far faster. Against 5 measured rates of silanes' and aluminium alkyls' eliminations at high pressure, the rates were off by a mean factor of 18.1 in ωB97M-V, 19.8 in PBE0-D3(BJ) and 86.0 in r²SCAN-D4. As free-energy barriers, in ωB97M-V, 8 differences between them of over 0.2 eV (0.68 on average) were 29% off, and 100% had the right sign. So ωB97M-V missed our pass mark (tenfold, with differences under 50% off and 85% right in sign). No transition metal's rate was checked, nor the slowing at low pressure. These rates aren't in the simulation.", "Ni(tmeda)Cl2": {"fastest_at_400_°C": "Ni(tmeda)Cl2 → NiCl2 + tmeda", "doubts": ["Some of these results are doubtful; see the notes after them."], "log10 of a ceiling on the calculated channels' forward rate per second at 200, 300 and 400 °C": {"ωB97M-V": [-6.5, -2.2, 0.9], "PBE0-D3(BJ)": [-5.7, -1.5, 1.4], "r²SCAN-D4": [-5.7, -1.4, 1.5], "ωB97M(2)": [-7.6, -3.0, 0.1], "CCSD(T)": [-9.4, -4.5, -1.1]}, "notes_on_the_results": {"doubts": ["ωB97M-V's energy of Ni(tmeda)Cl2 → NiCl2 + tmeda is 26 kJ/mol below CCSD(T)'s 269 (both electronic), so the main value is unsure."]}}, "Al(C2H5)3": {"fastest_at_400_°C": "Al(C2H5)3 → AlH(C2H5)2 + C2H4", "log10 of the calculated channels' forward rate per second at 200, 300 and 400 °C": {"ωB97M-V": [-1.5, 1.0, 2.8], "PBE0-D3(BJ)": [-0.8, 1.6, 3.3], "r²SCAN-D4": [0.5, 2.6, 4.2], "ωB97M(2)": [-2.0, 0.6, 2.4], "CCSD(T)": [-1.8, 0.8, 2.6]}}}}, "simulated_growth": {"about": "Simulated every 25 °C. Growth is the metal's atoms a nm² in the last cycle, and counts from 0.15. It's unlimited, as in chemical vapour deposition, if it's over 30 or if a dose of the precursor by itself still deposits over a quarter as much after 200 to 1,900 s of it, on the shared steps, which lack any traps or routes that this cycle's add. That deposit may then still be changing, by tenfold or more. What one reactant deposits otherwise is named at about that share, and etching is a net loss of the metal. Such rates assume an endless supply of gas. Self-limited growth needn't be saturated, since the cycle may clear the residues that stop a reactant by itself. A window is where growth is self-limited, the metal's share of the deposit is within 9 at.% of the film's, the precursor doesn't go on depositing with its residues, and no foreign solid is named. One is named only if it's favoured at the end of every dose (in unlimited growth, of the precursor's), among the elements and the incomplete set of compounds, nearly all binary, that were calculated. The face also has to hold over one atom a nm² of each of its foreign elements, even if only in whole ligands, so a solid may be favoured within a window too. Of several, the one that gains most for each of its atoms is named, though another may be more stable. All four functionals put every checked deposition from a halide, a carbonyl or RuO4 too far uphill, by about half of its enthalpy's mean size, so a lack of growth, or etching, may be false even where they agree.", "doubt": "The precursor's carbon has no sink in the model's main runs, so any that stays shuts the face, and limits the growth by assumption. A lack of deposition by the precursor alone, or a window's upper end, is therefore no sign that it's stable. In the other limit, if its carbon can also become graphite with no barrier, which may be too easy, the precursor alone first goes on depositing at 425 °C in rev-vdW-DF2. Only bare C atoms and chains become graphite, so any other fragments can jam the face, and delay that by over 100 K. Each functional takes free Ni(tmeda)Cl2 at its own lowest spin, with 0 unpaired electrons in rev-vdW-DF2, but 2 in r²SCAN+rVV10 and 2 in RPBE. On the face they all began from rev-vdW-DF2's spin, so one that favours another may bind it too weakly, by up to several tenths of an eV.", "rev-vdW-DF2": {"outcomes": {"50 °C": "self-limited growth, off the film's composition, with solid C favoured", "75 to 300 °C": "no growth of NiAl, with solid C favoured", "325 to 375 °C": "no growth of NiAl, with solid AlN favoured; the co-reactant by itself, from the clean face, goes on depositing its own metal", "400 to 475 °C": "the cycles deposit an excess of the co-reactant's metal, with solid AlN favoured; the co-reactant by itself, from the clean face, goes on depositing its own metal", "500 to 650 °C": "the cycles deposit an excess of the co-reactant's metal, with solid C favoured; the co-reactant by itself, from the clean face, goes on depositing its own metal"}, "°C": [100, 150, 200, 250, 300, 350, 400], "Ni in a cycle": [0, 0, 0.012, 0.0079, 0, 0, 0], "Al in a cycle": [0, 0, 0.018, 0.012, 0.056, 0.33, 1.1], "Ni from the precursor alone, with no sink for its carbon": [0, 0, 0.018, 0, 0.011, 0, 0], "Ni from the precursor alone, if its residues can form solids, and its carbon graphite, with no barrier": [0, 0, 0.019, 0.007, 0.014, 0, 0.014], "atoms from Al(C2H5)3 alone, in one dose after a long exposure of the clean face": [0, 0, 0, 0.024, 0.13, 0.61, 2.4], "still_changing_in_the_last_cycle": "50, 175 to 225 and 475 °C", "earlier_cycles_that_did_grow_where_the_last_doesn't,_if_ten_or_more": {"75 °C": 43, "100 °C": 16}, "C left in broken ligands by its first dose": [0.74, 0.93, 1.0, 2.8, 5.7, 6.2, 9.1]}, "r²SCAN+rVV10": {"outcomes": {"50 to 350 °C": "no growth of NiAl, with solid C favoured", "375 to 400 °C": "no growth of NiAl, with solid AlN favoured", "425 to 475 °C": "no growth of NiAl, with solid AlN favoured; the co-reactant by itself, from the clean face, goes on depositing its own metal", "500 to 650 °C": "the cycles deposit an excess of the co-reactant's metal, with solid C favoured; the co-reactant by itself, from the clean face, goes on depositing its own metal"}, "°C": [100, 150, 200, 250, 300, 350, 400], "Ni in a cycle": [0, 0, 0, 0, 0, 0, 0], "Al in a cycle": [0, 0, 0, 0.02, 0.013, 0.015, 0.063], "Ni from the precursor alone, with no sink for its carbon": [0, 0, 0.0087, 0, 0, 0, 0], "Ni from the precursor alone, if its residues can form solids, and its carbon graphite, with no barrier": [0, 0, 0.013, 0, 0, 0.0097, 0.019], "atoms from Al(C2H5)3 alone, in one dose after a long exposure of the clean face": [0, 0, 0, 0.023, 0.012, 0.03, 0.14], "still_changing_in_the_last_cycle": "275 to 300, 350 and 400 °C", "C left in broken ligands by its first dose": [1.5, 3.6, 5.0, 5.9, 10, 11, 11], "at_400_°C_where_the_cycles_give_no_growth": {"left_on_each_nm2": {"Al*": 13, "Al(C2H5)*": 4.7, "C2*": 3.0, "NCHCHN*": 1.8}, "most_limiting_step": "Ni(tmeda)Cl2* + Al* → Ni(tmeda)Cl* + AlCl*, in the dose and purge of Ni(tmeda)Cl2. Its barrier on the bare face is 0.27 eV. Made ten times faster both ways, it raises the growth a few cycles later from 1.9e-06 to 2e-05, the most of 54 tried that pile up no residue. Over the last 20 of 200 more cycles the mean growth is 2e-05 with that haste, and 2e-06 without."}}, "optB88-vdW": {"outcomes": {"50 to 100 °C": "self-limited growth, off the film's composition, with solid C favoured", "125 to 325 °C": "no growth of NiAl, with solid C favoured", "350 to 400 °C": "no growth of NiAl, with solid AlN favoured", "425 to 450 °C": "no growth of NiAl, with solid AlN favoured; the co-reactant by itself, from the clean face, goes on depositing its own metal", "475 °C": "the cycles deposit an excess of the co-reactant's metal, with solid AlN favoured; the co-reactant by itself, from the clean face, goes on depositing its own metal", "500 to 650 °C": "the cycles deposit an excess of the co-reactant's metal, with solid C favoured; the co-reactant by itself, from the clean face, goes on depositing its own metal"}, "°C": [100, 150, 200, 250, 300, 350, 400], "Ni in a cycle": [2.2, 0.026, 0.023, 0.023, 0.005, 0, 0], "Al in a cycle": [0, 0, 0, 0.023, 0.0099, 0.024, 0.096], "Ni from the precursor alone, with no sink for its carbon": [0, 0.0064, 0, 0, 0.0067, 0, 0], "Ni from the precursor alone, if its residues can form solids, and its carbon graphite, with no barrier": [0, 0.0064, 0, 0, 0.0069, 0, 0], "atoms from Al(C2H5)3 alone, in one dose after a long exposure of the clean face": [0, 0, 0.0062, 0.019, 0, 0.025, 0.13], "still_changing_in_the_last_cycle": "100 to 250, 300 and 350 °C", "earlier_cycles_that_did_grow_where_the_last_doesn't,_if_ten_or_more": {"125 °C": 57, "150 °C": 42, "175 °C": 49, "200 °C": 31, "225 °C": 13}, "C left in broken ligands by its first dose": [0.014, 0.027, 0.08, 0.88, 0.66, 0.8, 1.8]}, "RPBE": {"outcomes": {"50 to 250 °C": "no growth of NiAl", "275 to 600 °C": "no growth of NiAl, with solid C favoured", "625 to 650 °C": "no growth of NiAl, with solid C favoured; the co-reactant by itself, from the clean face, goes on depositing its own metal"}, "°C": [100, 150, 200, 250, 300, 350, 400], "Ni in a cycle": [0, 0, 0, 0.0096, 0.0078, 0.011, 0.019], "Al in a cycle": [0, 0, 0, -0.0056, 0, 0, 0], "Ni from the precursor alone, with no sink for its carbon": [0, 0, 0, 0.011, 0.014, 0.011, 0.011], "Ni from the precursor alone, if its residues can form solids, and its carbon graphite, with no barrier": [0, 0, 0, 0.011, 0.018, 0.0097, 0.0099], "still_changing_in_the_last_cycle": "425 and 475 to 650 °C", "C left in broken ligands by its first dose": [0, 0, 0, 0, 0.037, 0.1], "at_400_°C_where_the_cycles_give_no_growth": {"left_on_each_nm2": {"C2*": 4.1, "Ni*": 0.083}, "most_limiting_step": "CHC* + H* → C2H2*, in the dose and purge of Ni(tmeda)Cl2. Its barrier on the bare face is 0.92 eV. Made ten times faster both ways, it raises the growth a few cycles later from 0.0015 to 0.019, the most of 5 tried that pile up no residue. Over the last 20 of 200 more cycles the mean growth is 0.034 with that haste, and 0.0013 without."}}, "rev-vdW-DF2, if every adsorbate crowds every other": {"50 to 75 °C": "no growth of NiAl, with solid C favoured", "100 °C": "self-limited growth, off the film's composition, with solid C favoured", "125 to 150 °C": "no growth of NiAl", "175 °C": "no growth of NiAl, with solid C favoured", "200 to 250 °C": "self-limited growth, off the film's composition, with solid C favoured", "275 to 300 °C": "no growth of NiAl, with solid C favoured", "325 to 425 °C": "no growth of NiAl, with solid AlN favoured", "450 to 475 °C": "no growth of NiAl, with solid C favoured", "500 °C": "self-limited growth, off the film's composition, with solid C favoured", "525 to 550 °C": "unlimited growth, off the film's composition, with solid C favoured", "575 °C": "unlimited growth, off the film's composition, with solid C favoured; a dose converts or removes nearly all of the main solid within reach, so the amounts may depend on that assumed depth", "600 °C": "unlimited growth, off the film's composition, with solid C favoured", "625 °C": "unlimited growth, with solid C favoured; the precursor by itself deposits more if its residues can form Ni3C (which is unstable to its elements at 300 °C, and so stands for an impure film)", "650 °C": "unlimited growth, off the film's composition, with solid C favoured; the precursor by itself deposits more if its residues can form Ni3C (which is unstable to its elements at 300 °C, and so stands for an impure film)"}, "rev-vdW-DF2, if a metal atom can join or leave the film with one halogen, as at a kink": {"50 °C": "self-limited growth, off the film's composition, with solid C favoured", "75 to 300 °C": "no growth of NiAl, with solid C favoured", "325 to 375 °C": "no growth of NiAl, with solid AlN favoured; the co-reactant by itself, from the clean face, goes on depositing its own metal", "400 to 475 °C": "the cycles deposit an excess of the co-reactant's metal, with solid AlN favoured; the co-reactant by itself, from the clean face, goes on depositing its own metal", "500 to 650 °C": "the cycles deposit an excess of the co-reactant's metal, with solid C favoured; the co-reactant by itself, from the clean face, goes on depositing its own metal"}}, "one_simulated_cycle": {"about": "Cycle 100 of rev-vdW-DF2's simulation at 50 °C, on each nm². Only the largest amounts are given.", "doses": [{"dose": "Ni(tmeda)Cl2", "gases_given_off_less_taken_up": {"Ni(tmeda)Cl2(g)": -0.15, "tmeda(g)": 0.056, "C2H2(g)": 0.043, "Al(C2H5)2Cl(g)": 0.013}, "left_after_its_purge": {"Al(C2H5)2*": 2.3, "CH3N(C)CH2CH2N(CH3)CH3*": 1.4, "C2H2*": 1.3, "Al(C2H5)Cl*": 0.24, "Ni*": 0.076}, "change_in_solids": {"Ni(s)": 0.062}}, {"dose": "Al(C2H5)3", "gases_given_off_less_taken_up": {"Al(C2H5)3(g)": -0.49, "Al(C2H5)2Cl(g)": 0.29, "C2H4(g)": 0.14, "C2H6(g)": 0.14, "tmeda(g)": 0.085, "H2(g)": 0.051, "[Al(C2H5)3]2(g)": -0.016}, "left_after_its_purge": {"Al(C2H5)2*": 2.8, "CH3N(C)CH2CH2N(CH3)CH3*": 1.4, "C2H2*": 1.3, "Ni(tmeda)*": 0.14, "Ni*": 0.076, "Al(C2H5)*": 0.062}, "change_in_solids": {"Ni(s)": 0.09}}], "atoms_still_piling_up_in_each_cycle": {"H": 0.1, "C": 0.029, "N": 0.021}}, "simulated_window_up_to_400_°C": {"rev-vdW-DF2": "none", "r²SCAN+rVV10": "none", "optB88-vdW": "none", "RPBE": "none", "agreement": "No functional has one.", "rev-vdW-DF2, if every adsorbate crowds every other": "none", "rev-vdW-DF2, if the steps whose tops weren't found have no barrier": "none", "rev-vdW-DF2, if a metal atom can join or leave the film with one halogen, as at a kink": "none", "self-limited growth, without the window's other conditions": {"rev-vdW-DF2": "50 °C", "r²SCAN+rVV10": "none", "optB88-vdW": "50 to 100 °C", "RPBE": "none"}}}